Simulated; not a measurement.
{"material": "monolayer SnS₂ on Pt₃Sn(111)", "family": "contacts to monolayer semiconductors", "design": {"channel": "SnS2", "contact": "Pt3Sn", "face": null}, "system": "monolayer SnS₂ on Pt₃Sn(111)", "channel": "SnS₂", "contact": "Pt₃Sn", "contact_structure": "L1₂", "contact_face": "(111)", "method": "One unstrained sheet on a slab of the contact, relaxed in r²SCAN+rVV10 by our DFT code, with 0.1 eV of Gaussian smearing, from a structure that the learned potential PET-MAD had chosen and relaxed. The free sheet's HSE06 band edges, with spin–orbit shifts from r²SCAN in VASP, are placed by the electrostatic potential at the sheet's innermost atoms. The values are the cells' weighted mean.", "check_against_measurements": {"summary": "Against published spectra of 18 monolayers on clean conductors (such as those of Bruix et al.), hole barriers were 0.20 eV off (root mean square, and 0.64 at worst), and the change from one channel to another 0.13 eV off, while three monolayer transistors' electron barriers (Xing et al. and Liu et al.) were 0.16 to 0.63 eV under the calculated ones. The change from one contact to another is much less sure: in those spectra it was 0.23 eV off, no better than predicting no change (0.20), and in devices, mostly of thicker flakes that were calculated as one sheet, it was 0.34 eV off against 0.42, a gain that rests on one laboratory's series, with only 5 of 14 large calculated changes measured at half their size or more. One more measured contact gave no result, as its relaxation didn't settle. A later comparison, with one spectrum each of MoSSe, WSSe, PtTe₂, phosphorene, arsenene and PbI₂ (such as that of Sakano et al.), was worse: their hole barriers were 0.38 eV off (0.73 for phosphorene), and a change of channel 0.41 eV, against 0.73 for predicting none. Beyond those, only the dichalcogenides of Mo and W, PtSe₂, InSe and GaSe were compared. The other properties, the metallic compounds and most of the other contacts weren't.", "properties": {"electron barrier": {"bar": "missed, with an error of 0.23 eV in a change of contact in spectra, against 0.20 for predicting no change, though it met the bar in devices and, over all the spectra, for a change of channel", "least_change_taken_as_resolved": "0.45 eV"}, "hole barrier": {"bar": "missed, with an error of 0.23 eV in a change of contact in spectra, against 0.20 for predicting no change, though it met the bar in devices and, over all the spectra, for a change of channel", "least_change_taken_as_resolved": "0.45 eV"}}, "failed": {"a barrier's change between two contacts, against spectra": "an error in a change of 0.23 eV, against a bar of 0.40 and 0.20 for predicting no change, though it beat that against devices"}}, "limits": "This is an ideal, clean and static contact to an undoped sheet, unlike a metal that is evaporated straight onto one. The free sheet's edges are moved rigidly, which leaves out the contact's screening of the gap and the mixing of their states. Barriers read from transistors can be far lower. Only pure Fe, Co and Ni have spin, and no charge density wave is looked for, though a contact's free top layer can relax into one. The sheet can shift one thin slab's work function by up to about 0.3 eV.", "caution": "Some of these results are doubtful; see the notes after them.", "definitions": "The electron barrier is the sheet's conduction edge less the Fermi level, and the hole barrier the Fermi level less its valence edge. The spacing is between the two facing planes of atoms. The work of separation parts the two without letting either relax.", "free_sheet": {"structure": "1T", "lattice_A": [3.655, 3.655], "ionisation_energy_eV": 7.399, "electron_affinity_eV": 4.935}, "values": {"electron_barrier_eV": 0.2, "hole_barrier_eV": 2.263, "work_function_of_slab_underside_eV": 5.188, "vacuum_level_change_on_adding_sheet_eV": -0.067, "rigid_work_of_separation_J_per_m2": 1.201, "spacing_between_outer_planes_A": 2.334}, "cells": [{"contact_thickness": "4 planes", "contact_strains": [-0.0153, -0.0153], "area_A2": 80.99, "weight": 0.5, "values": {"electron_barrier_eV": 0.211, "hole_barrier_eV": 2.253, "work_function_of_slab_underside_eV": 5.205, "vacuum_level_change_on_adding_sheet_eV": -0.075, "rigid_work_of_separation_J_per_m2": 1.214, "spacing_between_outer_planes_A": 2.332}, "largest_force_eV_per_A": 0.023, "structure_from_learned_potential": {"cell_A": [[-1.828, 9.496, 0.0], [-7.31, -6.331, 0.0], [0.0, 0.0, 26.855]], "symbols": ["Sn", "S", "S", "Sn", "S", "S", "Sn", "S", "S", "Sn", "S", "S", "Sn", "S", "S", "Sn", "S", "S", "Sn", "S", "S", "Pt", "Pt", "Pt", "Pt", "Pt", "Pt", "Pt", "Pt", "Pt", "Sn", "Sn", "Sn", "Pt", "Pt", "Pt", "Pt", "Pt", "Pt", "Pt", "Pt", "Pt", "Sn", "Sn", "Sn", "Pt", "Pt", "Pt", "Pt", "Pt", "Pt", "Pt", "Pt", "Pt", "Sn", "Sn", "Sn", "Pt", "Pt", "Pt", "Pt", "Pt", "Pt", "Pt", "Pt", "Pt", "Sn", "Sn", "Sn"], "positions_A": [[-8.25, 4.731, 18.24], [-8.274, 6.819, 19.756], [-6.335, 5.9, 16.7], [-10.054, 7.913, 18.225], [-9.997, 10.004, 19.758], [-8.068, 8.887, 16.711], [-6.402, 7.905, 18.452], [-6.445, 10.049, 19.853], [-4.572, 8.968, 17.038], [-8.2, 11.066, 18.241], [-8.227, 13.189, 19.678], [-6.345, 12.03, 16.704], [-2.737, 7.917, 18.457], [-2.699, 10.052, 19.855], [-1.037, 8.975, 16.7], [-4.578, 11.085, 18.457], [-4.582, 13.251, 19.758], [-2.897, 12.032, 16.714], [-6.402, 14.275, 18.242], [-6.401, 16.303, 19.855], [-4.58, 15.482, 16.713], [0.102, -0.015, 14.429], [-3.578, 4.214, 14.236], [-5.429, -0.96, 14.394], [-2.851, 6.851, 14.396], [-4.615, 1.679, 14.431], [-6.435, -3.624, 14.239], [-7.355, 0.987, 14.24], [-1.774, 2.016, 14.399], [-3.719, -3.252, 14.43], [-2.741, -0.529, 14.25], [-6.399, 3.693, 14.138], [-0.914, 4.747, 14.158], [-6.092, 2.11, 11.924], [-0.609, 3.166, 11.924], [-2.437, -2.11, 11.924], [-7.006, -0.528, 11.924], [-1.523, 0.528, 11.924], [-5.178, 4.748, 11.924], [-4.264, 0.0, 11.924], [-7.92, 4.221, 11.924], [-2.437, 5.276, 11.924], [-8.833, 1.583, 12.02], [-3.351, 2.638, 12.02], [-5.178, -2.638, 12.02], [-3.046, 1.055, 9.61], [-6.701, 5.276, 9.61], [-8.529, 0.0, 9.61], [-3.96, -1.583, 9.61], [-7.615, 2.638, 9.61], [-2.132, 3.693, 9.61], [-3.046, 8.441, 9.61], [-4.874, 3.166, 9.61], [-6.701, -2.11, 9.61], [-5.787, 0.528, 9.548], [-7.615, -4.748, 9.548], [-3.96, 5.803, 9.548], [-1.828, 9.496, 7.304], [-3.655, 4.221, 7.304], [-5.483, -1.055, 7.304], [-2.741, 6.859, 7.304], [-4.569, 1.583, 7.304], [-6.397, -3.693, 7.304], [-7.31, 1.055, 7.304], [-1.828, 2.11, 7.304], [-3.655, -3.166, 7.304], [-2.741, -0.528, 7.0], [-6.397, 3.693, 7.0], [-0.914, 4.748, 7.0]]}, "structure_after_dft": {"cell_A": [[-1.828, 9.496, 0.0], [-7.31, -6.331, 0.0], [0.0, 0.0, 26.855]], "symbols": ["Sn", "S", "S", "Sn", "S", "S", "Sn", "S", "S", "Sn", "S", "S", "Sn", "S", "S", "Sn", "S", "S", "Sn", "S", "S", "Pt", "Pt", "Pt", "Pt", "Pt", "Pt", "Pt", "Pt", "Pt", "Sn", "Sn", "Sn", "Pt", "Pt", "Pt", "Pt", "Pt", "Pt", "Pt", "Pt", "Pt", "Sn", "Sn", "Sn", "Pt", "Pt", "Pt", "Pt", "Pt", "Pt", "Pt", "Pt", "Pt", "Sn", "Sn", "Sn", "Pt", "Pt", "Pt", "Pt", "Pt", "Pt", "Pt", "Pt", "Pt", "Sn", "Sn", "Sn"], "positions_A": [[-8.253, 4.708, 18.181], [-8.235, 6.805, 19.727], [-6.426, 5.944, 16.594], [-10.048, 7.92, 18.231], [-9.989, 10.048, 19.726], [-8.058, 8.952, 16.646], [-6.426, 7.923, 18.372], [-6.405, 10.066, 19.772], [-4.566, 8.975, 16.987], [-8.164, 11.082, 18.179], [-8.221, 13.196, 19.618], [-6.258, 12.105, 16.59], [-2.724, 7.892, 18.373], [-2.702, 10.025, 19.772], [-1.013, 8.88, 16.594], [-4.548, 11.114, 18.371], [-4.61, 13.239, 19.726], [-2.838, 12.01, 16.646], [-6.418, 14.302, 18.181], [-6.417, 16.333, 19.772], [-4.628, 15.46, 16.648], [0.064, 0.006, 14.423], [-3.596, 4.206, 14.327], [-5.448, -0.96, 14.387], [-2.84, 6.842, 14.387], [-4.604, 1.635, 14.422], [-6.414, -3.634, 14.324], [-7.352, 1.012, 14.324], [-1.763, 2.033, 14.386], [-3.682, -3.222, 14.423], [-2.742, -0.528, 14.322], [-6.396, 3.693, 14.161], [-0.914, 4.749, 14.197], [-6.092, 2.11, 11.97], [-0.609, 3.166, 11.97], [-2.437, -2.11, 11.97], [-7.006, -0.528, 11.97], [-1.523, 0.528, 11.97], [-5.178, 4.748, 11.97], [-4.264, 0.0, 11.97], [-7.92, 4.221, 11.97], [-2.437, 5.276, 11.97], [-8.833, 1.583, 12.019], [-3.351, 2.638, 12.019], [-5.178, -2.638, 12.019], [-3.046, 1.055, 9.66], [-6.701, 5.276, 9.66], [-8.529, 0.0, 9.66], [-3.96, -1.583, 9.66], [-7.615, 2.638, 9.66], [-2.132, 3.693, 9.66], [-3.046, 8.441, 9.66], [-4.874, 3.166, 9.66], [-6.701, -2.11, 9.66], [-5.787, 0.528, 9.54], [-7.615, -4.748, 9.54], [-3.96, 5.803, 9.54], [-1.828, 9.496, 7.317], [-3.655, 4.221, 7.317], [-5.483, -1.055, 7.317], [-2.741, 6.859, 7.317], [-4.569, 1.583, 7.317], [-6.397, -3.693, 7.317], [-7.31, 1.055, 7.317], [-1.828, 2.11, 7.317], [-3.655, -3.166, 7.317], [-2.741, -0.528, 7.07], [-6.397, 3.693, 7.07], [-0.914, 4.748, 7.07]]}}, {"contact_thickness": "5 planes", "contact_strains": [-0.0153, -0.0153], "area_A2": 80.99, "weight": 0.5, "values": {"electron_barrier_eV": 0.19, "hole_barrier_eV": 2.274, "work_function_of_slab_underside_eV": 5.171, "vacuum_level_change_on_adding_sheet_eV": -0.059, "rigid_work_of_separation_J_per_m2": 1.188, "spacing_between_outer_planes_A": 2.336}, "largest_force_eV_per_A": 0.034, "structure_from_learned_potential": {"cell_A": [[-1.828, 9.496, 0.0], [-7.31, -6.331, 0.0], [0.0, 0.0, 29.233]], "symbols": ["Sn", "S", "S", "Sn", "S", "S", "Sn", "S", "S", "Sn", "S", "S", "Sn", "S", "S", "Sn", "S", "S", "Sn", "S", "S", "Pt", "Pt", "Pt", "Pt", "Pt", "Pt", "Pt", "Pt", "Pt", "Sn", "Sn", "Sn", "Pt", "Pt", "Pt", "Pt", "Pt", "Pt", "Pt", "Pt", "Pt", "Sn", "Sn", "Sn", "Pt", "Pt", "Pt", "Pt", "Pt", "Pt", "Pt", "Pt", "Pt", "Sn", "Sn", "Sn", "Pt", "Pt", "Pt", "Pt", "Pt", "Pt", "Pt", "Pt", "Pt", "Sn", "Sn", "Sn", "Pt", "Pt", "Pt", "Pt", "Pt", "Pt", "Pt", "Pt", "Pt", "Sn", "Sn", "Sn"], "positions_A": [[-8.253, 4.731, 20.62], [-8.276, 6.82, 22.135], [-6.338, 5.899, 19.079], [-10.057, 7.914, 20.604], [-10.0, 10.004, 22.137], [-8.071, 8.888, 19.089], [-6.405, 7.904, 20.829], [-6.448, 10.048, 22.231], [-4.574, 8.967, 19.416], [-8.202, 11.066, 20.62], [-8.229, 13.189, 22.057], [-6.348, 12.032, 19.082], [-2.739, 7.918, 20.836], [-2.702, 10.053, 22.233], [-1.038, 8.977, 19.08], [-4.581, 11.086, 20.833], [-4.585, 13.251, 22.136], [-2.899, 12.033, 19.093], [-6.404, 14.275, 20.621], [-6.404, 16.303, 22.233], [-4.582, 15.482, 19.092], [0.105, -0.014, 16.809], [-3.576, 4.213, 16.613], [-5.428, -0.959, 16.773], [-2.852, 6.852, 16.775], [-4.617, 1.681, 16.811], [-6.436, -3.622, 16.615], [-7.356, 0.985, 16.617], [-1.774, 2.013, 16.778], [-3.72, -3.256, 16.811], [-2.741, -0.53, 16.627], [-6.399, 3.692, 16.512], [-0.914, 4.747, 16.533], [-6.092, 2.11, 14.296], [-0.609, 3.166, 14.296], [-2.437, -2.11, 14.296], [-7.006, -0.528, 14.296], [-1.523, 0.528, 14.296], [-5.178, 4.748, 14.296], [-4.264, 0.0, 14.296], [-7.92, 4.221, 14.296], [-2.437, 5.276, 14.296], [-8.833, 1.583, 14.397], [-3.351, 2.638, 14.397], [-5.178, -2.638, 14.397], [-3.046, 1.055, 11.968], [-6.701, 5.276, 11.968], [-8.529, 0.0, 11.968], [-3.96, -1.583, 11.968], [-7.615, 2.638, 11.968], [-2.132, 3.693, 11.968], [-3.046, 8.441, 11.968], [-4.874, 3.166, 11.968], [-6.701, -2.11, 11.968], [-5.787, 0.528, 11.932], [-7.615, -4.748, 11.932], [-3.96, 5.803, 11.932], [-1.828, 9.496, 9.622], [-3.655, 4.221, 9.622], [-5.483, -1.055, 9.622], [-2.741, 6.859, 9.622], [-4.569, 1.583, 9.622], [-6.397, -3.693, 9.622], [-7.31, 1.055, 9.622], [-1.828, 2.11, 9.622], [-3.655, -3.166, 9.622], [-2.741, -0.528, 9.611], [-6.397, 3.693, 9.611], [-0.914, 4.748, 9.611], [-6.092, 2.11, 7.325], [-0.609, 3.166, 7.325], [-2.437, -2.11, 7.325], [-7.006, -0.528, 7.325], [-1.523, 0.528, 7.325], [-5.178, 4.748, 7.325], [-4.264, 0.0, 7.325], [-6.092, -5.276, 7.325], [-2.437, 5.276, 7.325], [-1.523, 7.914, 7.0], [-3.351, 2.638, 7.0], [-5.178, -2.638, 7.0]]}, "structure_after_dft": {"cell_A": [[-1.828, 9.496, 0.0], [-7.31, -6.331, 0.0], [0.0, 0.0, 29.233]], "symbols": ["Sn", "S", "S", "Sn", "S", "S", "Sn", "S", "S", "Sn", "S", "S", "Sn", "S", "S", "Sn", "S", "S", "Sn", "S", "S", "Pt", "Pt", "Pt", "Pt", "Pt", "Pt", "Pt", "Pt", "Pt", "Sn", "Sn", "Sn", "Pt", "Pt", "Pt", "Pt", "Pt", "Pt", "Pt", "Pt", "Pt", "Sn", "Sn", "Sn", "Pt", "Pt", "Pt", "Pt", "Pt", "Pt", "Pt", "Pt", "Pt", "Sn", "Sn", "Sn", "Pt", "Pt", "Pt", "Pt", "Pt", "Pt", "Pt", "Pt", "Pt", "Sn", "Sn", "Sn", "Pt", "Pt", "Pt", "Pt", "Pt", "Pt", "Pt", "Pt", "Pt", "Sn", "Sn", "Sn"], "positions_A": [[-8.256, 4.713, 20.555], [-8.22, 6.799, 22.114], [-6.423, 5.941, 18.966], [-10.05, 7.922, 20.63], [-9.992, 10.067, 22.113], [-8.058, 8.951, 19.014], [-6.431, 7.922, 20.741], [-6.406, 10.064, 22.138], [-4.568, 8.976, 19.358], [-8.169, 11.081, 20.553], [-8.223, 13.197, 21.988], [-6.266, 12.103, 18.962], [-2.723, 7.891, 20.743], [-2.708, 10.027, 22.139], [-1.014, 8.889, 18.968], [-4.549, 11.119, 20.74], [-4.626, 13.23, 22.113], [-2.843, 12.012, 19.016], [-6.416, 14.302, 20.554], [-6.417, 16.337, 22.139], [-4.627, 15.464, 19.017], [0.079, 0.008, 16.788], [-3.585, 4.214, 16.69], [-5.433, -0.96, 16.746], [-2.849, 6.854, 16.746], [-4.614, 1.646, 16.787], [-6.427, -3.628, 16.688], [-7.351, 0.997, 16.687], [-1.77, 2.019, 16.745], [-3.688, -3.238, 16.789], [-2.742, -0.528, 16.709], [-6.397, 3.693, 16.536], [-0.914, 4.749, 16.58], [-6.092, 2.11, 14.334], [-0.609, 3.166, 14.334], [-2.437, -2.11, 14.334], [-7.006, -0.528, 14.334], [-1.523, 0.528, 14.334], [-5.178, 4.748, 14.334], [-4.264, 0.0, 14.334], [-7.92, 4.221, 14.334], [-2.437, 5.276, 14.334], [-8.833, 1.583, 14.395], [-3.351, 2.638, 14.395], [-5.178, -2.638, 14.395], [-3.046, 1.055, 12.012], [-6.701, 5.276, 12.012], [-8.529, 0.0, 12.012], [-3.96, -1.583, 12.012], [-7.615, 2.638, 12.012], [-2.132, 3.693, 12.012], [-3.046, 8.441, 12.012], [-4.874, 3.166, 12.012], [-6.701, -2.11, 12.012], [-5.787, 0.528, 11.945], [-7.615, -4.748, 11.945], [-3.96, 5.803, 11.945], [-1.828, 9.496, 9.669], [-3.655, 4.221, 9.669], [-5.483, -1.055, 9.669], [-2.741, 6.859, 9.669], [-4.569, 1.583, 9.669], [-6.397, -3.693, 9.669], [-7.31, 1.055, 9.669], [-1.828, 2.11, 9.669], [-3.655, -3.166, 9.669], [-2.741, -0.528, 9.584], [-6.397, 3.693, 9.584], [-0.914, 4.748, 9.584], [-6.092, 2.11, 7.34], [-0.609, 3.166, 7.34], [-2.437, -2.11, 7.34], [-7.006, -0.528, 7.34], [-1.523, 0.528, 7.34], [-5.178, 4.748, 7.34], [-4.264, 0.0, 7.34], [-6.092, -5.276, 7.34], [-2.437, 5.276, 7.34], [-1.523, 7.914, 7.054], [-3.351, 2.638, 7.054], [-5.178, -2.638, 7.054]]}}], "notes_on_the_results": {"notes": ["in the slab's own method the sheet's conduction edge lies at −0.03 eV from the Fermi level, so with 0.1 eV of smearing electrons enter that band and hold the Fermi level there; the electron barrier uses HSE06's edge with its spin–orbit shift, which lies at +0.23 eV from that one", "the sheet is chemically bound, by over 1 J/m², so mixed states may lie in its gap, and the barriers only say where the free sheet's edges would lie"]}, "run_times": ["starting structure from the learned potential PET-MAD, 2 runs (69 to 81 atoms): 66 to 78 s each on 16 vCPUs (AMD EPYC).", "r²SCAN+rVV10 relaxation in our DFT code, 2 runs (69 to 81 atoms): 433 to 458 s each on 16 vCPUs (AMD EPYC).", "r²SCAN+rVV10 single point in our DFT code, 2 runs (69 to 81 atoms): 173 to 366 s each on 60 vCPUs (AMD EPYC).", "r²SCAN+rVV10 single points on the whole and its two parts in our DFT code, 2 runs (69 to 81 atoms): 159 to 244 s each on 16 vCPUs (AMD EPYC)."]}